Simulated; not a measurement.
{"formula": "ZnSiF6", "space_group": "P-31c", "property": "relaxed structure and formation energy", "method": {"name": "r²SCAN", "program": "dft", "known_error": "On oxides and halides in our tests, it missed measured formation enthalpies by 0.07 eV per atom and volumes by 1% on average. Its competing phases and elements may have used any of our builds. Put on one zero, their energies agreed within 0.13 meV per atom in nine of ten, but about one magnetic run in fifty ended in another state."}, "notes": ["A learned potential took the relaxation's first steps, and DFT finished it. No distortion of lower symmetry was looked for, except any that an order of spins or orbitals brings, so the crystal may be unstable against one.", "The hull is built from a list of measured and predicted phases of these elements, in the same method. Most of those were relaxed by a learned potential and then loosely by DFT, which in a few left the potential's cell as it was.", "The formation energy is relative to hcp Zn, diamond Si and F₂ molecules.", "The gap of a halide in r²SCAN is typically 25 to 35% too narrow, by our tests."], "structure": {"cell": {"a": 4.743, "c": 8.795}, "sites": [["Zn", "2c", "1/3", "2/3", 0.25], ["Si", "2b", 0, 0, 0], ["F", "12i", 0.0194, 0.3008, 0.1113]], "relaxed_in": "r²SCAN", "before_relaxation": {"source": "a calculated one from the Alexandria database", "space_group": "P-31c", "cell": {"a": 4.846, "c": 8.937}, "sites": [["Zn", "2c", "1/3", "2/3", 0.25], ["Si", "2b", 0, 0, 0], ["F", "12i", 0.0233, 0.3004, 0.1109]]}}, "values": {"formation_energy_eV_per_atom": -3.102, "energy_above_hull_meV_per_atom": 13, "cohesive_energy_eV_per_atom": 4.53, "band_gap_eV": 6.76, "gap_is_direct": false, "least_direct_gap_eV": 6.99, "density_g_per_cm3": 4.02, "volume_Å3_per_atom": 10.71, "magnetic_order": "none", "dimensions_of_bonding": 3, "is_polar": false, "nearest_neighbours_Å": {"Si–F": 1.69, "Zn–F": 2.03}, "neighbours": {"Zn": "6 F at 2.03 Å [ZnF₆ octahedron, angles 85 to 101°]", "Si": "6 F at 1.69 Å [SiF₆ octahedron]", "F": "1 Si at 1.69 Å and 1 Zn at 2.03 Å (Si–F–Zn 141°)"}, "shortest_distances_of_other_pairs_Å": {"Zn–Si": 3.51}, "lowest_mixture_of_other_formulas": [{"formula": "SiF4", "space_group": "I-43m", "share_of_atoms": 0.625, "formation_energy_eV_per_atom": -3.381, "structure_is_from": "the Materials Project"}, {"formula": "ZnF2", "space_group": "P4_2/mnm", "share_of_atoms": 0.375, "formation_energy_eV_per_atom": -2.591, "structure_is_from": "the Materials Project"}], "energy_above_that_mixture_meV_per_atom": -18}, "notes_on_the_results": {"notes": ["Through its 6 F, Zn shares corners with 6 Si. Through its 6 F, Si shares corners with 6 Zn.", "The crystal lies 13 meV per atom above another structure of this formula, one built by analogy with a form of ZnSnF₆, in space group R-3. That structure has a formation energy of −3.115 eV per atom and 11.1 Å³ per atom, and is listed with 8 atoms in its primitive cell. On its own mesh of k-points, that structure's gap is 6.9 eV in r²SCAN.", "No moments survive from a start with parallel spins.", "The band gap is indirect, from a point near k = (0.67, −0.33, 0.07) to Γ. The least direct gap lies at Γ. Here k is in the reciprocal axes of the conventional cell."]}, "run_times": {"relaxation_and_ground_state": ["The learned potential PET-MAD, first guess at the structure, which DFT may not use (16 atoms): 13 s on 4 vCPUs (AMD EPYC).", "r²SCAN single point, 2 runs (16 atoms): 10 s (75 k-points, spin-polarised) and 13 s (320 k-points) on 4 vCPUs (AMD EPYC).", "r²SCAN relaxation (16 atoms, 75 k-points, 6 steps): 9 s on 4 vCPUs (AMD EPYC).", "r²SCAN single point with band energies, 2 runs (16 atoms, 75 k-points): 10 s (bands at 16 k-points) and 12 s (bands at 69 k-points) on 4 vCPUs (AMD EPYC).", "Together these used 4.5 vCPU-minutes."]}}